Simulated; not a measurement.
{"formula": "Ti5VPt2", "space_group": "P-4m2", "property": "relaxed structure and formation energy", "method": {"name": "r²SCAN", "program": "dft", "known_error": "On magnetic metals in our tests, it missed measured formation enthalpies by 0.08 eV per atom and volumes by 2% on average. Its competing phases and elements may have used one too. Put on one zero, their energies agreed within 0.13 meV per atom in nine of ten, but about one magnetic run in fifty ended in another state."}, "notes": ["A learned potential took the relaxation's first steps, and DFT finished it. No distortion of lower symmetry was looked for, except any that an order of spins or orbitals brings, so the crystal may be unstable against one.", "The values with spin–orbit coupling rest on a further run, with no atom moved and the spins started along c. All the others leave it out.", "The hull is built from a list of measured and predicted phases of these elements, in the same method. Most of those were relaxed by a learned potential and then loosely by DFT, which in a few left the potential's cell as it was.", "In our tests the cohesive energies of 22 transition metals missed by 0.4 eV per atom on average, and a compound carries its elements' errors in proportion.", "The states at the Fermi level are averaged over about 0.1 eV.", "A label such as Ti1 counts that element's sites, in the structure's order.", "The formation energy is relative to ω-Ti (lower in r²SCAN than its usual form), bcc V and fcc Pt.", "Our list of phases has no other structure of this formula, so none was compared.", "r²SCAN can give a metal moments that are too large, or that the real one lacks, and can choose the wrong order."], "caution": "Some of these results are doubtful; see the notes after them.", "values": {"formation_energy_eV_per_atom": -0.665, "energy_above_hull_meV_per_atom": 2, "cohesive_energy_eV_per_atom": 5.6, "band_gap_eV": 0.0, "states_at_fermi_level_per_eV_per_atom": 0.79, "unenhanced_sommerfeld_coefficient_mJ_per_K2_per_mol_of_atoms": 1.86, "density_g_per_cm3": 9.09, "volume_Å3_per_atom": 15.54, "magnetic_order": "antiferromagnetic", "kind_of_order_is_decided_in_this_method": true, "net_moment_μB_per_formula_unit": 0.0, "formation_energy_with_spin_orbit_eV_per_atom": -0.673, "band_gap_with_spin_orbit_eV": 0.0, "states_at_fermi_level_with_spin_orbit_per_eV_per_atom": 0.8, "dimensions_of_bonding": 3, "is_polar": false, "nearest_neighbours_Å": {"Ti–Ti": 2.48, "Ti–V": 2.5, "Ti–Pt": 2.78}, "neighbours": {"Ti1": "2 V at 2.50 Å (180° apart), 4 Pt at 2.78 Å and 8 Ti at 3.06 Å", "Ti2": "8 Ti (2 at 2.48 to 2.50 and 6 at 3.03 to 3.09 Å), 4 Pt (3 at 2.79 and 1 at 2.80 Å) and 2 V at 3.05 Å", "V": "10 Ti (2 at 2.50 and 8 at 3.05 Å) and 4 Pt at 2.80 Å", "Pt": "10 Ti (2 at 2.78, 6 at 2.79 and 2 at 2.80 Å) and 2 V at 2.80 Å [icosahedron]"}, "lowest_mixture_of_other_formulas": [{"formula": "Ti3Pt", "space_group": "Pm-3n", "share_of_atoms": 0.5, "formation_energy_eV_per_atom": -0.694, "structure_is_from": "the Materials Project"}, {"formula": "Ti2VPt", "space_group": "Ama2", "share_of_atoms": 0.5, "formation_energy_eV_per_atom": -0.639, "structure_is_from": "OQMD"}], "energy_above_that_mixture_meV_per_atom": 2}, "structure": {"cell": {"a": 4.985, "c": 5.003}, "sites": [["Ti", "1a", 0, 0, 0], ["Ti", "4k", 0.2492, 0.5, 0.2537], ["V", "1d", 0, 0, 0.5], ["Pt", "2g", 0, 0.5, 0.753]], "relaxed_in": "r²SCAN", "before_relaxation": {"source": "a calculated one from the Open Quantum Materials Database", "space_group": "P-4m2", "cell": {"a": 4.984, "c": 4.956}, "sites": [["Ti", "1a", 0, 0, 0], ["Ti", "4k", 0.2481, 0.5, 0.2511], ["V", "1d", 0, 0, 0.5], ["Pt", "2g", 0, 0.5, 0.7483]]}}, "notes_on_the_results": {"notes": ["The relaxed crystal is itself among the listed phases, one from OQMD.", "In its magnetic order, a distortion shifts atoms by up to 0.01 Å, which is averaged out in the structure that is given."]}, "run_times": {"relaxation_and_ground_state": ["The learned potential PET-OMat, first guess at the structure, which DFT may not use (8 atoms): 7 s on 4 vCPUs (AMD EPYC).", "r²SCAN single point, 13 runs (8 atoms): from 10 s (384 k-points, light settings) to 41 s (5×5×5 k-mesh, spin-polarised) on 4 vCPUs (AMD EPYC), summing to 6.0 min.", "r²SCAN single point, 2 runs (16 atoms, 192 k-points, spin-polarised, light settings): 20 to 23 s each on 16 vCPUs (AMD EPYC).", "r²SCAN relaxation, 10 runs (spin-polarised): from 28 s (8 atoms, 320 k-points, 5 steps) to 81 s (16 atoms, 180 k-points, 5 steps) on 16 vCPUs (AMD EPYC), summing to 9.1 min.", "r²SCAN single point with band energies (16 atoms, 7×7×7 k-mesh, bands at 149 k-points, spin-polarised): 86 s on 16 vCPUs (AMD EPYC).", "r²SCAN single point with density of states (16 atoms, 4×4×4 k-mesh, 8×8×8 k-mesh for the density of states, spin-polarised): 27 s on 16 vCPUs (AMD EPYC).", "r²SCAN+SOC single point with density of states (16 atoms, 4×4×4 k-mesh, 8×8×8 k-mesh for the density of states): 4.0 min on 16 vCPUs (AMD EPYC).", "Together these used 4.6 vCPU-hours."]}}